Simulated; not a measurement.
{"step": "CH2C(O)O* + O* → CHC(O)O* + OH*", "face": "Ir(111)", "about": "Part of a network of reactions for the thermal atomic layer deposition of Ir on itself. The slab was cut from the crystal at rev-vdW-DF2's lattice (a = 3.859 Å), and is 11.1 Å thick, with its lowest 67% of atoms held. In rev-vdW-DF2's tests of this slab with Cl, CO and an adatom, a finer k-mesh than the energies' moved an energy of adsorption by up to 0.02 eV (1.0%), a wider cell (where the site was the same) by 0.05 eV (2.3%), and more held layers by 0.06 eV (2.9%), where the percentages are of those energies' mean size.", "method": "Plane-wave PAW DFT in our DFT code. rev-vdW-DF2 made the structures and vibrations, from starts that learned potentials proposed, and r²SCAN+rVV10, optB88-vdW and RPBE are single points on those structures. optB88-vdW is close kin to rev-vdW-DF2, so their agreement shows little, and RPBE has no dispersion, so it binds large fragments too weakly. A star marks what is adsorbed. Each fragment is alone in its cell on a clean face, where a film that grows is crowded and rough. Energies are electronic, with no zero-point energy unless they say so. The slab is Ir96, with its lowest 64 atoms held, in a cell of 1.03 nm² by 27.5 Å, with a dipole correction. Its k-mesh is 2×2 shifted for structures and 3×3 shifted for energies, which are extrapolated from a Gaussian smearing of 0.2 eV. Each energy had a search for lower electronic states. rev-vdW-DF2's also tested for a magnet, and the other methods have spin only where it found one. Wavenumbers are with the slab held still, so by the reduced mass the stretch of a bond to one of its atoms is too low, by up to about half where that atom is much the lighter. Reactants and products are each at their lowest found, and apart, from runs that aren't among those timed here. Atoms count as bonded within 1.22 times the sum of their covalent radii plus 0.1 Å, and hollows of different stacking aren't told apart.", "search": "The learned potential PET-MAD began 18 scans and 40 guesses with the bonds half made, and refined the lowest, which it also tried at 24 other places. Another learned potential climbed from 32 copies of the lowest tops. DFT tried 3 of the lowest paths, and a lower one may exist. Moves between sites and conformers are taken to be faster than the step. One calculator jumped between all these structures, which is the likely cause of any warning on its trajectory's energy.", "known_errors": ["Against 15 barriers of small molecules on Ru, Rh, Ir and NiAl, derived from measurements (three are those of functionals that match molecular beams, one of them RPBE), the mean absolute error was 0.41 eV (46% of the mean size) in rev-vdW-DF2, 0.50 (55%) in r²SCAN+rVV10, 0.35 (39%) in optB88-vdW and 0.16 (18%) in RPBE. On average rev-vdW-DF2 put the 7 from the gas 0.56 eV (77%) too low, the 5 splittings on the surface 0.29 eV (31%) too low and the 3 recombinations 0.28 eV (22%) too high. In rev-vdW-DF2, 29 differences between them of over 0.2 eV (0.87 on average) were 58% off, and 86% had the right sign. So rev-vdW-DF2 missed our pass mark (0.2 eV and 25%, with differences under 50% off and 85% right in sign). RPBE met it. Trends between faces are barely tested. No measured case had a halogen, a precursor or a large ligand, or was on Mo or a silicide.", "A random 162 steps were searched again on PET-MAD alone, about three times as hard and from another seed. In rev-vdW-DF2 its top was over 0.1 eV lower (about 14% of a typical barrier) in 24, and that much higher in 11. Only 10 of the lower ones were converged saddles that lead to the products, and those were at most 0.5 eV lower.", "As a test of the program alone, VASP made r²SCAN+rVV10 single points on the same structures for 1099 steps of smaller fragments without spin. Its barriers differed from our DFT code's by a mean 0.004 eV (0.6% of their mean size), and by at most 0.03."], "outcome": "The top is a saddle that was converged on DFT's forces, with a negative curvature along its mode. DFT relaxations from its two sides gave the structures before and after it. Those could stop at 0.05 eV/Å, so either may be a shelf and no true minimum.", "top_above_the_reactants_eV": {"rev-vdW-DF2": 1.53, "r²SCAN+rVV10": 1.65, "optB88-vdW": 1.6, "RPBE": 1.59, "range": "0.12 eV, 8% of their mean size (0.12 eV without RPBE)"}, "reaction_energy_eV": {"rev-vdW-DF2": 0.39, "r²SCAN+rVV10": 0.53, "optB88-vdW": 0.41, "RPBE": 0.13, "range": "0.40 eV, 110% of their mean size (0.14 eV without RPBE)", "signs": "agree"}, "rates": {"about": "By transition-state theory, at kT/h over the highest in free energy of the top and the two sides, with no tunnelling, diffusion or count of equivalent paths. Where two fragments meet, a constant is per site, and is to be multiplied by both coverages. The adsorbate's atoms vibrate harmonically on a rigid slab, with imaginary modes and those under 50 cm⁻¹ raised to that, which understates the entropy of what is loosely bound.", "°C": [200, 300, 400], "forward": {"rev-vdW-DF2_zero_point_change_to_the_top_eV": -0.17, "rev-vdW-DF2_prefactor_over_the_top_at_300_°C_per_s": "7.0e+12", "log10_rate_constant_per_s": {"rev-vdW-DF2": [-1.7, 0.9, 2.7], "r²SCAN+rVV10": [-2.9, -0.1, 1.9], "optB88-vdW": [-2.4, 0.3, 2.3], "RPBE": [-2.3, 0.4, 2.3], "range": [1.2, 1.0, 0.8], "range_without_RPBE": [1.2, 1.0, 0.8]}}, "backward": {"rev-vdW-DF2_zero_point_change_to_the_top_eV": -0.15, "rev-vdW-DF2_prefactor_over_the_top_at_300_°C_per_s": "1.3e+12", "log10_rate_constant_per_s": {"rev-vdW-DF2": [1.5, 3.3, 4.6], "r²SCAN+rVV10": [1.8, 3.6, 4.9], "optB88-vdW": [1.0, 3.0, 4.3], "RPBE": [-1.9, 0.6, 2.3], "range": [3.7, 3.0, 2.6], "range_without_RPBE": [0.8, 0.6, 0.6]}}}, "in_rev-vdW-DF2": {"apart": {"CH2C(O)O*": "C to 1 Ir; O to 1 Ir (×2)", "O*": "O to 3 Ir", "CHC(O)O*": "C to 2 Ir; O to 1 Ir", "OH*": "O to 2 Ir"}, "along_the_path": {"before": {"eV_against_the_top_on_the_structures_mesh": -1.38, "parting_C1–H2_Å": 1.09, "forming_H2–O7_Å": 2.58, "bonded": "C to 1 Ir; O to 1 Ir (×2); O to 3 Ir"}, "top": {"eV_against_the_top_on_the_structures_mesh": 0.0, "parting_C1–H2_Å": 1.46, "forming_H2–O7_Å": 1.16, "bonded": "C to 1 Ir; O to 1 Ir (×2); O to 2 Ir"}, "after": {"eV_against_the_top_on_the_structures_mesh": -0.21, "parting_C1–H2_Å": 2.07, "forming_H2–O7_Å": 0.99, "bonded": "C to 1 Ir; O to 1 Ir (×2); O to 2 Ir"}}, "at_the_top": {"bonds_to_the_slab_Å": {"C1–Ir(s)": [2.02], "O5–Ir(s)": [2.08], "O6–Ir(s)": [2.1], "O7–Ir(s)": [2.08, 2.09]}, "own_bonds_Å": {"C1–H3": 1.1, "C1–C4": 1.46, "C4–O5": 1.3, "C4–O6": 1.31, "H2–O7": 1.16}, "bader_charge_e": -1.26, "bader_charges_e": {"C1": -0.28, "H2": 0.43, "H3": 0.08, "C4": 1.38, "O5": -1.03, "O6": -1.01, "O7": -0.84}, "work_function_eV": {"clean": 5.75, "with_it": 5.75}, "d_band_centre_of_the_bonded_atoms_when_clean_eV": -2.13, "largest_move_of_a_slab_atom_Å": 0.11, "wavenumbers_cm-1": "1217i 146 157 213 261 320 334 398 475 533 544 586 687 777 897 1030 1178 1203 1243 1274 3018", "structure_Å": "C1 0.00 0.00 2.05; H2 -0.01 1.46 2.05; H3 0.81 -0.37 2.68; C4 -1.29 -0.68 2.13; O5 -2.41 -0.01 2.10; O6 -1.31 -1.99 2.13; O7 0.04 2.55 1.65; Ir(s) 0.14 0.02 0.04; Ir(s) -2.70 0.12 0.04; Ir(s) -1.30 -2.32 0.05; Ir(s) -1.29 2.53 0.05; Ir(s) 1.42 2.48 0.08"}}, "run_times": ["a search for a fragment's poses with the learned potential PET-MAD (102 atoms): 295 s on 16 vCPUs (AMD EPYC).", "a search for a step's saddles with the learned potential PET-MAD (103 atoms): 1,627 s on 16 vCPUs (AMD EPYC).", "rev-vdW-DF2 search for a saddle and its ends in our DFT code, with the learned potential PET-MAD choosing the steps (103 atoms): 855 s on 16 vCPUs (AMD EPYC).", "rev-vdW-DF2 relaxation of a slab in our DFT code (96 atoms): 58 s on 16 vCPUs (AMD EPYC).", "rev-vdW-DF2 single point on a slab in our DFT code, with a search for lower electronic states, 3 runs (96 to 103 atoms): 30 to 457 s each on 16 vCPUs (AMD EPYC).", "r²SCAN+rVV10 single point on a slab in our DFT code, with a search for lower electronic states, 2 runs (96 to 103 atoms): 206 to 230 s each on 16 vCPUs (AMD EPYC).", "optB88-vdW single point on a slab in our DFT code, with a search for lower electronic states, 2 runs (96 to 103 atoms): 52 to 113 s each on 16 vCPUs (AMD EPYC).", "RPBE single point on a slab in our DFT code, with a search for lower electronic states, 2 runs (96 to 103 atoms): 39 to 59 s each on 16 vCPUs (AMD EPYC).", "searches for saddles and their ends with a learned potential, and not DFT (103 atoms): 20 s on one shared H100.", "rev-vdW-DF2 force constants of an adsorbate by finite differences in our DFT code, 2 runs (103 atoms): 382 to 544 s each on 16 vCPUs (AMD EPYC)."]}